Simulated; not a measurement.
{"formula": "BiVO4", "space_group": "I4_1/amd", "property": "relaxed structure and ground state", "method": {"name": "LAK", "program": "VASP 6.6.1", "in_general": "The crystal is relaxed with density functional theory in VASP, a plane-wave PAW code, using LAK, a meta-GGA functional, with spin. DFT starts from a learned potential's guess (PET-MAD or PET-OMat) where that lies near the starting structure, and from the starting structure too where the guess goes far. A few collinear magnetic orders are tried wherever a moment survives, and the relaxation keeps the starting symmetry unless such an order lowers it. All this is at 0 K, for perfectly ordered crystals, without zero-point energy, spin–orbit coupling, a Hubbard U or long-range dispersion forces. VASP gives the energies, forces and stresses, and our own optimiser moves the atoms and the cell, with the stress corrected for the finite cutoff.", "caveats": ["Spin–orbit coupling, which is left out, may narrow this gap. In our tests on 266 insulators with bismuth, pooled over methods from PBE and r²SCAN to hybrids and G₀W₀, it took 0.45 eV off the gap in the median, and up to 1.7."]}, "values": {"volume_Å3_per_atom": 14.73, "density_g_per_cm3": 6.09, "formation_energy_eV_per_atom": -2.16, "band_gap_eV": 3.2, "least_direct_gap_eV": 3.2, "magnetic_order": "none"}, "structure": {"origin_choice": 2, "cell": {"a": 7.362, "c": 6.522}, "sites": [["Bi", "4a", 0, 0.75, 0.125], ["V", "4b", 0, 0.25, 0.375], ["O", "16h", 0, 0.0695, 0.2072]], "relaxed_in": "LAK", "starting_structure": "a measured one from the Crystallography Open Database", "before_relaxation": {"space_group": "I4_1/amd", "origin_choice": 2, "cell": {"a": 7.303, "c": 6.584}, "sites": [["Bi", "4a", 0, 0.75, 0.125], ["V", "4b", 0, 0.25, 0.375], ["O", "16h", 0, 0.072, 0.208]]}}, "measured": ["Measured at an unlisted temperature: a = 7.303 Å and c = 6.584 Å (Neues Jahrbuch für Mineralogie, Monatshefte, page 151, 1981; COD 9011741). The relaxed volume is 0.7% larger. In the measured cell, the relaxed fractional coordinates put every atom within 0.02 Å of its measured place."], "notes_on_the_results": {"notes": ["Relaxed BiVO₄: space group I4_1/amd, 12 atoms in the primitive cell, 14.73 Å³ per atom, 6.09 g/cm³", "Neighbours: Bi has 8 O (4 at 2.41 and 4 at 2.54 Å) [distorted BiO₈ triangular dodecahedron]. V has 4 O at 1.72 Å [VO₄ tetrahedron, angles 101 to 114°]. O has 1 V at 1.72 Å and 2 Bi at 2.41 and 2.54 Å. The shortest Bi–V distance is 3.26 Å.", "Formation energy: −2.160 eV per atom, from rhombohedral Bi (space group R-3m), bcc V (space group Im-3m, antiferromagnetic in LAK, unlike the real metal) and O₂ molecules.", "Magnetism: no moments survive from a start with parallel spins.", "Band gap (LAK): 3.20 eV, direct, at a point near k = (0.02, 0.02, 0.65). Spin–orbit coupling, which is left out, may narrow this gap. In our tests on 266 insulators with bismuth, pooled over methods from PBE and r²SCAN to hybrids and G₀W₀, it took 0.45 eV off the gap in the median, and up to 1.7. Here k is in the reciprocal axes of the conventional cell."]}, "run_times": {"this_calculation": ["VASP, LAK single point, 2 runs (12 atoms): 4.0 min (3×3×3 k-mesh, spin-polarised, light settings) and 4.9 min (5×5×5 k-mesh) on 4 vCPUs (AMD EPYC).", "The learned potential PET-OMat, finite-difference Hessian to precondition DFT's relaxation (12 atoms): 8 s on 4 vCPUs (Intel Xeon).", "VASP, LAK relaxation (12 atoms, 3×3×3 k-mesh, 4 steps): 7.7 min on 4 vCPUs (AMD EPYC).", "VASP, LAK single point with band energies (12 atoms, 45 k-points, bands at 192 k-points): 33 min on 4 vCPUs (AMD EPYC).", "Together these used 3.3 vCPU-hours."]}}